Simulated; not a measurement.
{"formula": "In4Sn5", "space_group": "C2/m", "property": "relaxed structure and formation energy", "method": {"name": "r²SCAN", "program": "dft", "known_error": "On alloys and other crystals with few anions or none in our tests, it missed measured formation enthalpies by 0.05 eV per atom and volumes by 1.5% on average. Its competing phases and elements may have used any of our builds. Put on one zero, their energies agreed within 0.13 meV per atom in nine of ten, but about one magnetic run in fifty ended in another state."}, "notes": ["DFT took every step of the relaxation. No distortion of lower symmetry was looked for, except any that an order of spins or orbitals brings, so the crystal may be unstable against one.", "The hull is built from a list of measured and predicted phases of these elements, in the same method. Most of those were relaxed by a learned potential and then loosely by DFT, which in a few left the potential's cell as it was.", "The states at the Fermi level are averaged over about 0.1 eV.", "A label such as In1 counts that element's sites, in the structure's order.", "The formation energy is relative to tetragonal In and grey Sn.", "r²SCAN puts grey tin, the reference for Sn, about 0.1 eV per atom too far below white tin, the metal (against the real difference in Mehl et al., arXiv:2010.07168). So a metal's formation energy can be about 0.1 eV too high for each Sn atom, as our fit to measured intermetallics also finds, with a wide scatter. That changes its energy above the hull only where elemental Sn is a competing phase."], "caution": "Some of these results are doubtful; see the notes after them.", "structure": {"cell": {"a": 9.802, "b": 5.491, "c": 9.091, "beta": 89.99}, "sites": [["In", "4i", -0.0004, 0, 0.6688], ["In", "4i", 0.334, 0, 0.6647], ["Sn", "2a", 0, 0, 0], ["Sn", "4i", 0.3329, 0, 0.3308], ["Sn", "4i", 0.3334, 0, 0.0055]], "relaxed_in": "r²SCAN", "before_relaxation": {"source": "a calculated one from the Alexandria database", "space_group": "C2/m", "cell": {"a": 10.742, "b": 4.688, "c": 10.285, "beta": 107.04}, "sites": [["In", "4i", 0.0011, 0, 0.6666], ["In", "4i", 0.3345, 0, 0.7772], ["Sn", "2a", 0, 0, 0], ["Sn", "4i", 0.3325, 0, 0.4433], ["Sn", "4i", 0.3329, 0, 0.1113]]}}, "values": {"formation_energy_eV_per_atom": 0.061, "energy_above_hull_meV_per_atom": 70, "cohesive_energy_eV_per_atom": 2.82, "band_gap_eV": 0.0, "states_at_fermi_level_per_eV_per_atom": 0.41, "unenhanced_sommerfeld_coefficient_mJ_per_K2_per_mol_of_atoms": 0.97, "density_g_per_cm3": 7.15, "volume_Å3_per_atom": 27.18, "magnetic_order": "none", "formation_energy_with_spin_orbit_eV_per_atom": 0.061, "band_gap_with_spin_orbit_eV": 0.0, "states_at_fermi_level_with_spin_orbit_per_eV_per_atom": 0.4, "dimensions_of_bonding": 3, "is_polar": false, "nearest_neighbours_Å": {"Sn–Sn": 2.96, "In–Sn": 3.01}, "neighbours": {"In1": "4 Sn (1 at 3.01, 2 at 3.20 and 1 at 3.26 Å) and 4 In (1 at 3.07, 2 at 3.19 and 1 at 3.28 Å)", "In2": "5 Sn at 3.04 to 3.27 Å and 3 In (2 at 3.19 and 1 at 3.28 Å)", "Sn1": "2 In at 3.01 Å and 6 Sn (4 at 3.20 and 2 at 3.27 Å)", "Sn2": "1 Sn at 2.96 Å and 7 In at 3.04 to 3.27 Å", "Sn3": "7 Sn (1 at 2.96, 4 at 3.20 and 2 at 3.27 Å) and 1 In at 3.10 Å"}, "lowest_mixture_of_other_formulas": [{"formula": "Sn", "share_of_atoms": 0.556}, {"formula": "In", "space_group": "Cmce", "share_of_atoms": 0.444, "formation_energy_eV_per_atom": -0.019, "lies_below_the_elements_reference": true, "structure_is_by_analogy": true}], "energy_above_that_mixture_meV_per_atom": 70}, "notes_on_the_results": {"notes": ["The values with spin–orbit coupling rest on a further run, with no atom moved. All the others leave it out. The coupling's change in the states at the Fermi level is only rough, above all near a band's edge, since its tetrahedra aren't corrected for the bands' curvature.", "The crystal's relaxation moved far from the starting structure.", "Started from a learned potential's guess instead, DFT relaxes the crystal into another form, which isn't clearly lower.", "Another structure of this formula, one from Alexandria in space group C2/m too but with its atoms arranged differently, lies 71 meV per atom above the crystal.", "No lower state came from starting with parallel or opposed spins."]}, "run_times": {"relaxation_and_ground_state": ["The learned potential PET-MAD, first guess at the structure, which DFT may not use (9 atoms): 14 s on 4 vCPUs (Intel Xeon).", "r²SCAN single point, 9 runs (9 atoms): from 6 s (144 k-points, light settings) to 29 s (128 k-points, spin-polarised, light settings) on 4 vCPUs, summing to 2.2 min.", "r²SCAN single point, 4 runs (spin-polarised, light settings): from 7 s (9 atoms, 144 k-points) to 13 s (18 atoms, 64 k-points) on 16 vCPUs (AMD EPYC), summing to 44 s.", "r²SCAN relaxation, 7 runs (9 atoms): from 15 s (72 k-points, 7 steps) to 1.7 min (180 k-points, 15 steps) on 4 vCPUs, summing to 6.5 min.", "r²SCAN relaxation, 2 runs (9 atoms): 4 s (360 k-points, 7 steps) and 6 s (384 k-points, 10 steps) on one H100 GPU.", "r²SCAN single point with band energies (9 atoms, 180 k-points, bands at 287 k-points): 25 s on 4 vCPUs (AMD EPYC 9R45).", "r²SCAN single point with density of states (9 atoms, 108 k-points, 864-point k-mesh for the density of states): 46 s on 4 vCPUs (Intel Xeon Platinum 8124M).", "r²SCAN+SOC single point with density of states (9 atoms, 108 k-points, 864-point k-mesh for the density of states): 45 s on 16 vCPUs (AMD EPYC).", "Together these used 64 vCPU-minutes and 10 s of an H100."]}}